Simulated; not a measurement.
{"formula": "CaTi(SO4)3", "space_group": "R3c", "property": "elastic stiffness", "method": {"name": "r²SCAN, from the stresses under strains of about 1% with the atoms relaxed, at 0 K", "program": "dft", "known_error": "In our tests of r²SCAN on semiconductors and insulators without moments, the bulk modulus was typically 6% from the measured one (167 crystals), and the shear modulus 4%, mostly too high (57)."}, "notes": ["The constants are the independent ones, in Voigt's notation, with x along a and y in the plane of a and b.", "The first three moduli are a polycrystal's, as Hill's means of Reuss's and Voigt's bounds, and they give the sound speeds and the Debye temperature. The hydrostatic bulk modulus is a single crystal's, in the limit of zero pressure. The minimum conductivity is Cahill's estimate of what vibrations alone would carry in the same solid fully disordered, at high temperature, and isn't the crystal's.", "An elastically stable crystal can still have unstable vibrations.", "The remaining notes are on the crystal's structure and ground state.", "The gap in r²SCAN is typically 20 to 30% too narrow, by our tests."], "caution": "Some of these results are doubtful; see the notes after them.", "values": {"bulk_modulus_GPa": 63.1, "shear_modulus_GPa": 24.7, "young_modulus_GPa": 65.5, "poisson_ratio": 0.33, "elastically_stable": true, "elastic_constants_GPa": {"C11": 89.3, "C12": 32.7, "C13": 65.1, "C33": 88.7, "C44": 52.7, "C14": -20.3}, "density_g_per_cm3": 2.52, "hydrostatic_bulk_modulus_GPa": 60.2, "bulk_modulus_bounds_GPa": [60.2, 65.9], "shear_modulus_bounds_GPa": [15.7, 33.7], "universal_anisotropy_index": 5.8, "bulk_over_shear_modulus": 2.55, "young_moduli_along_x_y_z_GPa": [32.1, 32.1, 19.2], "linear_compressibilities_along_x_y_z_per_TPa": [10.1, 10.1, -3.5], "longitudinal_sound_speed_km_per_s": 6.18, "transverse_sound_speed_km_per_s": 3.13, "mean_sound_speed_km_per_s": 3.51, "debye_temperature_K": 428, "minimum_lattice_thermal_conductivity_W_per_m_K": 1.2}, "structure": {"cell": {"a": 8.645, "c": 23.01}, "sites": [["Ca", "6a", 0, 0, -0.0001], ["Ti", "6a", 0, 0, 0.2135], ["S", "18b", 0.0842, 0.3671, 0.282], ["O", "18b", 0.0292, 0.207, 0.5674], ["O", "18b", 0.0299, 0.2696, 0.9712], ["O", "18b", 0.1026, 0.21, 0.2629], ["O", "18b", 0.2201, 0.4518, 0.3302]], "relaxed_in": "r²SCAN", "starting_structure": "a calculated one from the Materials Project"}, "ground_state": {"method": "r²SCAN", "program": "dft", "energy_above_hull_meV_per_atom": 0, "magnetic_order": "none"}, "notes_on_the_results": {"notes": ["The crystal is so anisotropic that its polycrystal's shear modulus, and what follows from that, is only a rough guide."]}, "run_times": {"this_property": ["r²SCAN relaxation in a fixed cell for the elastic constants, 5 runs (34 atoms, 50 k-points): from 19 s (2 steps) to 57 s (7 steps) on 16 vCPUs (AMD EPYC), summing to 3.9 min."]}}